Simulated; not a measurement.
{"property": "hyperfine couplings of a paramagnetic defect, as ESR and ENDOR would see them", "host": "4H-SiC", "formula": "SiC", "defect": "F on a site of C next to N on a site of C", "symbol": "F_C–N_C", "charge": -1, "spin_S": "1/2", "lies_on": "the hexagonal site of C and the quasi-cubic site of C", "method": "Every coupling is calculated by DFT, and not measured, in the plane-wave PAW program VASP 6.6.1 (a patched build), with the tensors as in Szász, Hornos, Marsman and Gali (Phys. Rev. B 88, 075202). Each is under its method's name: the screened hybrid HSE06; DD-PBE0, an unscreened hybrid with a share of 1/ε∞ = 0.151 of exact exchange (with ε∞ from r²SCAN in our DFT code); the meta-GGA r²SCAN; or the GGA PBEsol. With less exact exchange a trapped carrier tends to spread further. The cell has 160 sites, on r²SCAN's lattice from our DFT code, with the Γ point alone, a cutoff of 400 eV and the PAW files C, F, N and Si_GW. The starting structure and the spin came from an earlier search over sites, shapes and spins, in r²SCAN and HSE06 in our DFT code. HSE06 relaxed it at that spin, aiming at forces under 0.05 eV/Å. Each method was then made self-consistent at that one structure and spin, from HSE06's orbitals. To show the one k-point's error, which is probably smaller in the hybrids, PBEsol was also run on a 2×2×2 Monkhorst–Pack mesh. The contact term includes VASP's perturbative term for the core's polarisation at C, F and N, which VASP finds with a GGA's potential in every method. It leaves out the frozen core's polarisation at Si. The calculation is scalar-relativistic, with no spin–orbit coupling, and so has no g shift and no orbital term. It has no vibrations either. Nuclear spins, moments and abundances are from EasySpin's table, after Stone (IAEA INDC(NDS)-0658 and 0650).", "lab_check": "For nuclei other than transition-metal guests' own, the method passed its check against 73 measured couplings of 45 centres: HSE06's median error in a coupling's size was 7%, with 65 within 30%. DD-PBE0's was 7%, r²SCAN's 10% and PBEsol's 19%. HSE06's median error in 16 measured quadrupole couplings' sizes was 8%, and 58 of 71 centres had the point group of their source's model. Signs weren't checked, and many of the measured values were read from abstracts or from others' tables. Another 8 measured centres have no finished calculation.", "known_error": "In tests in HSE06 on a few centres, the largest coupling of the atom with the most spin changed by up to 7% in a cell twice as large (5 centres, in SiC, AlN, Si₃N₄ and HfO₂), by up to 3% with a higher cutoff and finer grids (9 centres), and by under 1% when relaxed further (10). In the first two of those tests, weaker couplings changed by up to 11% and 6%. All of those were at the Γ point. For five more centres in smaller cells of InGaZnO₄, In₂O₃ and ZnO, three of them at a mean-value point, the higher cutoff and finer grids changed none by over 4%. In narrower gaps the spin reaches further, and the errors are larger: for Se⁺ in Si, in PBEsol, 512 sites on a mesh changed the nearest Si's coupling by about 20%, and a weaker one by over a factor of two. Each PAW file was tested on a few small radicals or free ions, against all-electron X2C in PySCF in the same functional, with the coupling's operator by our own code. Each isotope below has VASP's error in a for the worst test with s-like spin, and for the worst with pure p or d spin, whose a comes from polarisation alone, where there was such a test. Those errors are percentages of the all-electron HSE06 value, and a positive one lies on the side away from zero. With p or d spin, much of r²SCAN's and PBEsol's difference from HSE06 in a is this error in the core's treatment, so b and the atoms' spins compare the functionals more fairly. The field gradients weren't tested in that way. Quadrupole couplings of B, Zn, Ga, Ge and In may be somewhat off. Searching 61 defects again, with three times the random moves, found a lower state at 7 of their 183 stable charges (4%).", "definitions": "Couplings are for H = S·A·I, with the state's whole spin S, and include the sign of the isotope's magnetic moment. The isotropic part a is the contact term. The axial part b is half of the dipolar principal value of largest size, so an axial tensor has a + 2b along its axis and a − b across it. At g = 2, 28.0 MHz splits a line by 1 mT. Vzz is the electric field gradient's principal value of largest size, and η is |Vxx − Vyy|/|Vzz|. In the methods other than HSE06, b and Vzz are from the principal values whose axes lie nearest to HSE06's. An atom's spin is the net spin, in electrons, of all the space that is nearer to it than to any other atom, so a vacancy's is shared among its neighbours. The parts by angular momentum are those within its PAW sphere, which misses much of a diffuse orbital and can take in some of a neighbour's. Places are in Å from the defect's middle. They and the axes are in the Cartesian frame of the primitive cell below. A small v is a vacancy.", "structure_in_HSE06": {"in_words": "One N lies 0.43 Å from a 4-fold site of C, with 3 Si at 1.73 to 1.80 Å and 1 F at 2.24 Å. One F lies between the sites, with 2 Si at 1.63 to 2.01 Å. A 4-fold site of C is empty, 3.47 Å from the N and 1.51 Å from the F. Those two atoms are 2.24 Å apart. Of the host's other atoms, these have drawn together: Si–Si from 3.08 to 2.35 Å.", "atoms_as_element_x_y_z_spin": ["N 0.70 -0.69 1.60 0.00", "F 0.17 0.44 -0.25 0.03", "Si 0.67 -0.57 -1.43 0.03", "Si 0.68 -2.40 1.88 0.00", "Si 2.19 0.22 1.86 0.00", "Si -0.73 0.22 -3.14 0.10", "Si -0.83 0.23 1.85 0.00", "Si -2.40 -0.57 -0.77 0.17", "Si -0.95 2.02 -0.77 0.25", "C -0.90 2.03 1.18 0.00", "C 2.32 0.27 -1.47 0.00", "Si 2.20 2.01 -0.74 0.01"]}, "spin_on_all_atoms_by_element": {"HSE06": {"C": 0.27, "F": 0.03, "N": 0.0, "Si": 0.7}, "DD-PBE0": {"C": 0.27, "F": 0.03, "N": 0.0, "Si": 0.7}, "r²SCAN": {"C": 0.27, "F": 0.03, "N": 0.0, "Si": 0.7}, "PBEsol": {"C": 0.29, "F": 0.03, "N": 0.0, "Si": 0.68}, "PBEsol on the mesh": {"C": 0.29, "F": 0.03, "N": 0.0, "Si": 0.68}}, "isotopes": {"¹⁹F": {"I": "1/2", "γ/2π_MHz/T": 40.078, "natural_abundance_percent": 100.0, "tests_on_radicals": {"with s-like spin": {"all_electron_a_in_HSE06_MHz": 999, "VASP's_error_percent": {"HSE06": -1, "r²SCAN": 7, "PBEsol": 0}}, "with pure p spin": {"all_electron_a_in_HSE06_MHz": 153, "VASP's_error_percent": {"HSE06": 32, "r²SCAN": 205, "PBEsol": 59}}, "VASP's_error_in_b_in_HSE06_percent": 1}}, "¹⁴N": {"I": "1", "γ/2π_MHz/T": 3.078, "Q_barn": 0.02044, "natural_abundance_percent": 99.632, "tests_on_radicals": {"with s-like spin": {"all_electron_a_in_HSE06_MHz": 127, "VASP's_error_percent": {"HSE06": 2, "r²SCAN": 13, "PBEsol": 5}}, "with pure p spin": {"all_electron_a_in_HSE06_MHz": 26.2, "VASP's_error_percent": {"HSE06": 6, "r²SCAN": 67, "PBEsol": 22}}, "VASP's_error_in_b_in_HSE06_percent": 3}}, "²⁹Si": {"I": "1/2", "γ/2π_MHz/T": -8.465, "natural_abundance_percent": 4.6832, "tests_on_radicals": {"with s-like spin": {"all_electron_a_in_HSE06_MHz": -416, "VASP's_error_percent": {"HSE06": 1, "r²SCAN": -5, "PBEsol": 2}}, "with pure p spin": {"all_electron_a_in_HSE06_MHz": -145, "VASP's_error_percent": {"HSE06": 3, "r²SCAN": -15, "PBEsol": 8}}, "VASP's_error_in_b_in_HSE06_percent": -1}}, "¹³C": {"I": "1/2", "γ/2π_MHz/T": 10.708, "natural_abundance_percent": 1.07, "tests_on_radicals": {"with s-like spin": {"all_electron_a_in_HSE06_MHz": 288, "VASP's_error_percent": {"HSE06": 1, "r²SCAN": 9, "PBEsol": 5}}, "with pure p spin": {"all_electron_a_in_HSE06_MHz": 83.2, "VASP's_error_percent": {"HSE06": 5, "r²SCAN": 40, "PBEsol": 19}}, "VASP's_error_in_b_in_HSE06_percent": 3}}}, "about_the_shells": "No symmetry was imposed on the runs. The approximate point group has those of the crystal's operations that keep the nearby atoms within 0.07 Å (0.2 Å in a flexible network, if its bonds match), and the main spins and their couplings within 15%, in HSE06 or on a mesh if one was run. Spins and tensors are averaged over it, since the supercell and its k-point often have less symmetry than the defect. Where they split like nuclei by more than that, the group found is too low. A shell is the nuclei of one element that lie about as far from the defect's middle and whose principal values match within about 5% of the largest, by symmetry or by chance. Its values are their mean, and its place, neighbours and axis are those of one of them. Only the defect's own atoms, those with the most spin and the most strongly coupled are given, and none that lies nearly as close to the defect's image in the next cell. The values are for one frozen structure, whose spin can be gathered on fewer atoms than ESR finds. A real centre that hops or tunnels between like distortions shows their average, and one on another of the host's sites may differ.", "approximate_point_group": "C1", "shells": [{"nucleus": "¹⁹F", "count": 1, "role": "the defect's own", "place_Å": "0.17 0.44 -0.25", "from_the_nearest_atom_with_the_most_spin_Å": 2.01, "neighbours": "2 Si at 1.63 to 2.01 Å", "spin_on_each_atom": {"HSE06": 0.034, "DD-PBE0": 0.033, "r²SCAN": 0.033, "PBEsol": 0.03, "PBEsol on the mesh": 0.033}, "spin_in_its_sphere_in_HSE06": {"p": 0.014}, "isotropic_a_MHz": {"HSE06": 22.6, "DD-PBE0": 17.1, "r²SCAN": 40.0, "PBEsol": 5.48, "PBEsol on the mesh": 6.91}, "core's_part_of_a_in_HSE06_MHz": -24.9, "axial_b_MHz": {"HSE06": 37.6, "DD-PBE0": 36.4, "r²SCAN": 36.6, "PBEsol": 32.0, "PBEsol on the mesh": 35.1}, "principal_values_in_HSE06_MHz": [97.9, -15.7, -14.3], "axis_of_b_in_HSE06": "-0.21 0.85 -0.48"}, {"nucleus": "¹⁴N", "count": 1, "role": "the defect's own", "place_Å": "0.70 -0.69 1.60", "from_the_nearest_atom_with_the_most_spin_Å": 3.96, "neighbours": "3 Si at 1.73 to 1.80 Å", "spin_on_each_atom": {"HSE06": 0.001, "DD-PBE0": 0.001, "r²SCAN": 0.001, "PBEsol": 0.001, "PBEsol on the mesh": 0.001}, "isotropic_a_MHz": {"HSE06": 0.01, "DD-PBE0": 0.0, "r²SCAN": 0.08, "PBEsol": -0.07, "PBEsol on the mesh": 0.22}, "core's_part_of_a_in_HSE06_MHz": -0.03, "axial_b_MHz": {"HSE06": 0.1, "DD-PBE0": 0.1, "r²SCAN": 0.11, "PBEsol": 0.1, "PBEsol on the mesh": 0.08}, "principal_values_in_HSE06_MHz": [0.2, -0.09, -0.08], "axis_of_b_in_HSE06": "0.31 -0.28 0.91", "quadrupole_coupling_eQVzz/h_MHz": {"HSE06": -3.11, "DD-PBE0": -3.07, "r²SCAN": -3.1, "PBEsol": -2.84, "PBEsol on the mesh": -2.9}, "η_in_HSE06": 0.09}, {"nucleus": "²⁹Si", "count": 1, "role": "the one with the most spin in HSE06", "place_Å": "-0.95 2.02 -0.77", "neighbours": "3 C at 1.88 to 1.96 Å and 1 F at 2.01 Å", "spin_on_each_atom": {"HSE06": 0.251, "DD-PBE0": 0.241, "r²SCAN": 0.248, "PBEsol": 0.212, "PBEsol on the mesh": 0.21}, "spin_in_its_sphere_in_HSE06": {"s": 0.039, "p": 0.082, "d": 0.009}, "isotropic_a_MHz": {"HSE06": -354, "DD-PBE0": -335, "r²SCAN": -358, "PBEsol": -296, "PBEsol on the mesh": -291}, "axial_b_MHz": {"HSE06": -28.7, "DD-PBE0": -27.4, "r²SCAN": -28.4, "PBEsol": -23.5, "PBEsol on the mesh": -22.9}, "principal_values_in_HSE06_MHz": [-412, -327, -324], "axis_of_b_in_HSE06": "0.00 0.80 0.60"}, {"nucleus": "²⁹Si", "count": 1, "place_Å": "-2.40 -0.57 -0.77", "from_the_nearest_atom_with_the_most_spin_Å": 2.97, "neighbours": "3 C at 1.89 to 1.94 Å", "spin_on_each_atom": {"HSE06": 0.169, "DD-PBE0": 0.164, "r²SCAN": 0.171, "PBEsol": 0.149, "PBEsol on the mesh": 0.158}, "spin_in_its_sphere_in_HSE06": {"s": 0.031, "p": 0.054, "d": 0.003}, "isotropic_a_MHz": {"HSE06": -282, "DD-PBE0": -270, "r²SCAN": -299, "PBEsol": -240, "PBEsol on the mesh": -240}, "axial_b_MHz": {"HSE06": -19.5, "DD-PBE0": -18.6, "r²SCAN": -20.1, "PBEsol": -15.8, "PBEsol on the mesh": -17.1}, "principal_values_in_HSE06_MHz": [-321, -266, -260], "axis_of_b_in_HSE06": "0.86 0.23 -0.46"}, {"nucleus": "¹³C", "count": 1, "place_Å": "-2.42 -2.41 -1.35", "from_the_nearest_atom_with_the_most_spin_Å": 4.71, "neighbours": "4 Si at 1.87 to 1.93 Å", "spin_on_each_atom": {"HSE06": 0.048, "DD-PBE0": 0.046, "r²SCAN": 0.047, "PBEsol": 0.044, "PBEsol on the mesh": 0.047}, "spin_in_its_sphere_in_HSE06": {"s": 0.006, "p": 0.018}, "isotropic_a_MHz": {"HSE06": 37.6, "DD-PBE0": 36.0, "r²SCAN": 40.9, "PBEsol": 31.7, "PBEsol on the mesh": 35.1}, "core's_part_of_a_in_HSE06_MHz": -3.0, "axial_b_MHz": {"HSE06": 3.68, "DD-PBE0": 3.62, "r²SCAN": 3.76, "PBEsol": 3.34, "PBEsol on the mesh": 3.65}, "principal_values_in_HSE06_MHz": [44.9, 34.0, 33.7], "axis_of_b_in_HSE06": "0.32 0.94 0.15"}, {"nucleus": "¹³C", "count": 1, "place_Å": "-2.46 2.98 -1.35", "from_the_nearest_atom_with_the_most_spin_Å": 1.88, "neighbours": "4 Si at 1.85 to 1.88 Å", "spin_on_each_atom": {"HSE06": 0.044, "DD-PBE0": 0.043, "r²SCAN": 0.043, "PBEsol": 0.042, "PBEsol on the mesh": 0.037}, "spin_in_its_sphere_in_HSE06": {"s": 0.005, "p": 0.019}, "isotropic_a_MHz": {"HSE06": 33.2, "DD-PBE0": 32.2, "r²SCAN": 35.8, "PBEsol": 30.4, "PBEsol on the mesh": 36.8}, "core's_part_of_a_in_HSE06_MHz": -3.28, "axial_b_MHz": {"HSE06": 3.91, "DD-PBE0": 3.86, "r²SCAN": 3.95, "PBEsol": 3.58, "PBEsol on the mesh": 2.83}, "principal_values_in_HSE06_MHz": [41.0, 29.6, 29.0], "axis_of_b_in_HSE06": "-0.51 0.86 0.01"}, {"nucleus": "¹³C", "count": 1, "place_Å": "0.66 2.91 -1.35", "from_the_nearest_atom_with_the_most_spin_Å": 1.93, "neighbours": "4 Si at 1.88 to 1.93 Å", "spin_on_each_atom": {"HSE06": 0.04, "DD-PBE0": 0.039, "r²SCAN": 0.038, "PBEsol": 0.037, "PBEsol on the mesh": 0.038}, "spin_in_its_sphere_in_HSE06": {"s": 0.004, "p": 0.012}, "isotropic_a_MHz": {"HSE06": 25.7, "DD-PBE0": 24.2, "r²SCAN": 29.5, "PBEsol": 19.5, "PBEsol on the mesh": 20.2}, "core's_part_of_a_in_HSE06_MHz": -1.94, "axial_b_MHz": {"HSE06": 2.86, "DD-PBE0": 2.8, "r²SCAN": 2.84, "PBEsol": 2.59, "PBEsol on the mesh": 2.87}, "principal_values_in_HSE06_MHz": [31.4, 23.0, 22.8], "axis_of_b_in_HSE06": "0.69 0.71 0.15"}, {"nucleus": "¹³C", "count": 1, "place_Å": "0.73 1.17 -3.94", "from_the_nearest_atom_with_the_most_spin_Å": 3.68, "neighbours": "4 Si at 1.85 to 1.92 Å", "spin_on_each_atom": {"HSE06": 0.024, "DD-PBE0": 0.023, "r²SCAN": 0.025, "PBEsol": 0.022, "PBEsol on the mesh": 0.026}, "spin_in_its_sphere_in_HSE06": {"s": 0.003, "p": 0.01}, "isotropic_a_MHz": {"HSE06": 19.7, "DD-PBE0": 19.5, "r²SCAN": 22.2, "PBEsol": 18.8, "PBEsol on the mesh": 19.0}, "core's_part_of_a_in_HSE06_MHz": -1.63, "axial_b_MHz": {"HSE06": 2.12, "DD-PBE0": 2.09, "r²SCAN": 2.24, "PBEsol": 1.92, "PBEsol on the mesh": 2.3}, "principal_values_in_HSE06_MHz": [23.9, 17.7, 17.4], "axis_of_b_in_HSE06": "0.78 0.24 -0.59"}], "agreement_between_methods": {"about": "Each is against HSE06. The overlap is 1 − Σ|s − s′|/Σ(|s| + |s′|) over all atoms, and is 1 where their spins are the same. The counts and the mean are over the shells above that have a principal value of 5 MHz or more in HSE06, and the mean is of the changes' sizes, in the principal value whose axis lies nearest to that of HSE06's largest.", "DD-PBE0": {"overlap_of_the_atoms'_spins": 0.98, "shells_with_the_same_sign_of_a": "7 of 7", "same_strongest_shell": true, "mean_change_in_the_largest_principal_value_percent": 4}, "r²SCAN": {"overlap_of_the_atoms'_spins": 0.98, "shells_with_the_same_sign_of_a": "7 of 7", "same_strongest_shell": true, "mean_change_in_the_largest_principal_value_percent": 9}, "PBEsol": {"overlap_of_the_atoms'_spins": 0.91, "shells_with_the_same_sign_of_a": "7 of 7", "same_strongest_shell": true, "mean_change_in_the_largest_principal_value_percent": 16}}, "host_crystal": {"space_group": "P6_3mc", "primitive_cell_Å": ["3.0779 0.0000 0.0000", "-1.5390 2.6655 0.0000", "0.0000 0.0000 10.0772"], "supercell_matrix": [[0, 4, 0], [2, -1, -1], [-5, -2, 0]], "nearest_image_Å": 12.3}, "run_times": ["a rough start in PBEsol or PBEsol+U, an HSE06 relaxation, and the couplings in HSE06 and then in the three other methods, and in PBEsol on a mesh, in VASP (160 atoms): 3,973 s on 16 vCPUs (AMD EPYC)."]}